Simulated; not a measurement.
{"formula": "HfO2", "space_group": "Pca2_1", "property": "point defect", "of": {"defect": "O vacancy", "site": ["O", "4a", 0.133, 0.43, 0.3602]}, "method": {"name": "HSE06 supercell at one k-point, with the atoms relaxed from where r²SCAN left them after a search in PBEsol, and corrected for its size, with r²SCAN's changes of energy in a larger supercell of 192 atoms", "program": "VASP 6.6.1, with our DFT code for the band gap and the permittivities, and pydefect 0.10.1 for the correction", "known_error": "Seven anion vacancies' levels were 0.5 eV from measured ones on average; those tests had no larger supercell and no relaxation in the hybrid."}, "notes": ["VASP then relaxed the perfect cell and seven of the defect's structures in HSE06, on the same lattice. The perfect cell's atoms moved by up to 0.01 Å, which gained 0.02 eV, and the defect's structures were given the same moves beforehand. The valence-band top is the perfect cell's highest level, moved by r²SCAN's step from its k-point to the true top, and the gap of 6.1 eV is HSE06's by our DFT code. These values leave out spin–orbit coupling, which narrows the ground state's gap by 0.05 eV.", "An element's sites are numbered in the order in which the structure lists them.", "The remaining notes are on the crystal's structure and ground state.", "The gap in r²SCAN is typically 20 to 30% too narrow, by our tests."], "caution": "Some of these results are doubtful; see the notes after them.", "structure": {"cell": {"a": 5.247, "b": 5.031, "c": 5.06}, "sites": [["Hf", "4a", 0.0325, 0.233, 0], ["O", "4a", 0.133, 0.43, 0.3602], ["O", "4a", 0.2321, 0.9611, 0.7499]], "relaxed_in": "r²SCAN", "starting_structure": "a calculated one from the Materials Project"}, "values": {"host_band_gap_eV": 6.08, "stable_charges": null, "transition_levels": [{"charges": "+2/+1", "above_valence_band_eV": 3.72, "below_conduction_band_eV": 2.37}, {"charges": "+1/0", "above_valence_band_eV": 4.15, "below_conduction_band_eV": 1.93}, {"charges": "0/-2", "above_valence_band_eV": null, "below_conduction_band_eV": null}], "capture_of_a_carrier": {"charge_before": 1, "captures": "hole", "zero_phonon_line_eV": 3.72, "relaxation_energy_eV": 1.21, "mean_phonon_energy_meV": 49, "huang_rhys_factor": 24.6, "classical_barrier_to_nonradiative_capture_eV": 1.31, "emission_peak_if_radiative_eV": 2.51, "emission_width_at_300_K_eV": 0.67}}, "ground_state": {"method": "r²SCAN", "program": "our DFT code", "energy_above_hull_meV_per_atom": 20, "magnetic_order": "none"}, "notes_on_the_results": {"notes": ["Charges from +2 to −4 were calculated, in a supercell of 96 atoms whose images lie 10.5 Å apart. There, at one mean-value k-point, away from Γ, VASP relaxed 27 defect structures with PBEsol, and then, with r²SCAN, the best at each charge that the defect held. A relaxation stops, often at its first step in the second functional, once it is predicted to gain under 4 meV more in the first or 8 meV in the second, and that gain is counted. One that runs out of steps may have up to 50 meV left. The size correction (after Kumagai and Oba) uses a static permittivity of 19 to 24 by axis. Each of two sites of O had its own search through the charges. The numbers here are for the site O1, on which the defect costs least in r²SCAN, to within 0.1 eV, in mid-gap.", "The study in r²SCAN has these doubts. At a charge of −2, but for the move of the conduction-band bottom to HSE06's, electrons are bound hardly more deeply than in the perfect crystal, if at all, and may lie on the host. So that charge isn't counted. A charge more negative than −2 would be unusual for this defect, and isn't counted. Whether a charge more negative than 0 is stable isn't known, since that turns on an energy that this method can't give. The hybrid started only from its structures, so a level beside a charge of −2 and −3 isn't settled here either.", "With r²SCAN, VASP also relaxed the states that are stable or nearly so in a larger supercell, of 192 atoms whose images lie 14.3 Å apart, and corrected them likewise. That changed their energies by −0.02 eV at +2, 0.00 eV at +1, +0.01 eV at 0, +0.02 eV at −1, +0.06 eV at −2, +0.13 eV at −3 and +0.15 eV at −4. HSE06 wasn't run in that cell, and its energies at those charges are given the same changes.", "As the Fermi level rises through the gap, the defect's charge seems to go from +2 to +1, then 0, then −2, then −3, then −4. (+2/+1) lies 3.72 eV above the valence-band top and 2.37 eV below the conduction-band bottom. (+1/0) lies 4.15 eV above the valence-band top and 1.93 eV below the conduction-band bottom. (0/−2) isn't settled, and came out 5.32 eV above the valence-band top and 0.77 eV below the conduction-band bottom. It takes more than one electron at once, but there the charge −1 lies 0.04 eV higher, so near that a negative U isn't shown. (−2/−3) isn't settled, and came out 5.39 eV above the valence-band top and 0.70 eV below the conduction-band bottom. (−3/−4) isn't settled, and came out 5.49 eV above the valence-band top and 0.59 eV below the conduction-band bottom.", "Counting from the valence-band top, the study from r²SCAN's energies, in the same gap, has (+2/+1) at 3.59 eV; (+1/0) at 4.10 eV; (0/−2) at 5.21 eV; (−2/−3) at 5.33 eV; (−3/−4) at 5.44 eV. Not all of that study's levels are settled.", "At a charge of +2, its 3 nearest Hf (at first 2.03 to 2.14 Å away) move about 0.25 Å outwards. At a charge of +1, with one unpaired electron and 69% of the atoms' spin on three Hf, its 3 nearest Hf (at first 2.03 to 2.14 Å away) move about 0.1 Å outwards. At a charge of 0, its 3 nearest Hf (at first 2.03 to 2.14 Å away) move by under 0.05 Å on average. At a charge of −2, its 3 nearest Hf (at first 2.03 to 2.14 Å away) move about 0.15 Å inwards. At a charge of −3, with one unpaired electron and 83% of the atoms' spin on three Hf, its 3 nearest Hf (at first 2.03 to 2.14 Å away) move by 0.1 to 0.6 Å inwards.", "The defect's own relaxation in HSE06 gained 0.01 eV at +2, 0.00 eV at +1, 0.01 eV at 0, 0.01 eV at −1, 0.02 eV at −2, 0.02 eV at −3 and 0.02 eV at −4.", "At a charge of +1 the defect can capture a hole from the valence-band top, which frees 3.72 eV. The atoms then move, by 3.7 amu^½ Å in mass-weighted distance, and give 1.21 eV to phonons, so the emission peaks at 2.51 eV. Of that relaxation, 0.33 eV is the correction for the cell's size, mostly for the ions' polarisation beyond it. The motion and its forces are only those within the cell. By the forces that set off that motion, the phonons' mean energy is 49 meV, and so the Huang–Rhys factor is 25. That makes the band 0.57 eV wide at half its height in the cold, and 0.67 eV at 300 K. The two states' parabolas cross 1.3 eV up, which is the classical barrier to capture without light. Any error in HSE06's gap passes into these energies. Stiff modes rule the phonons' mean energy, so the Huang–Rhys factor is a lower bound. In our one test, HSE06 put the emission of C in GaN 0.6 eV too low.", "At a charge of −3 or −4 the defect has more electrons than its kind usually holds. The extra electrons may be trapped on the host's atoms beside it, and no run shows whether they would be lower if trapped far away.", "The levels on the other site are only for information, and are from r²SCAN's energies in the first supercell, counted from HSE06's valence-band top. On O2 it costs 0.01 eV less in mid-gap, and has (+2/+1) at 3.58 eV; (+1/0) at 3.82 eV; (0/−1) at 5.17 eV; (−1/−2) at 5.39 eV. Another site is within 0.1 eV of the cheapest somewhere in the gap, and its donor level may differ from the reported site's by over 0.25 eV, so the real crystal may have both sites' levels.", "HSE06 often makes so wide a gap too narrow, by a few tenths of an eV or, in the widest, by over 2 eV, so levels may lie further from one edge or both than is given, and one just inside the true gap may be missed.", "The remaining notes are on the crystal's structure and ground state.", "The crystal lies 20 meV per atom above another structure of this formula, a measured one (COD 1528988) in space group P2_1/c."]}, "run_times": {"this_property": ["Our DFT code, r²SCAN single point (12 atoms, 96 k-points): 13 s on 4 vCPUs (AMD EPYC).", "Our DFT code, HSE06 single point with band energies (12 atoms, 36 k-points, bands at 10 k-points): 60 s on 16 vCPUs (AMD EPYC).", "Our DFT code, r²SCAN single point with band energies (12 atoms, 128 k-points, bands at 4 k-points): 17 s on 4 vCPUs (AMD EPYC).", "Our DFT code, r²SCAN DFPT Γ-point phonons, permittivity and Born charges with their ground state (12 atoms, 96 k-points, further k-points of its own for the field's response): 32 s on 16 vCPUs (AMD EPYC).", "pydefect, finite-size charge corrections, 47 runs: 2 to 3 s each on 4 vCPUs, summing to 1.7 min.", "Its runs, timed or not, include those on the perfect crystal, and the semilocal search for the defect's structures."]}}